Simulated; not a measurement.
{"formula": "Mn3Ni12Cu", "space_group": "P4/mmm", "property": "relaxed structure and formation energy", "method": {"name": "r²SCAN", "program": "dft", "known_error": "On magnetic metals in our tests, it missed measured formation enthalpies by 0.08 eV per atom and volumes by 2% on average. Its competing phases and elements may have used any of our builds. Put on one zero, their energies agreed within 0.13 meV per atom in nine of ten, but about one magnetic run in fifty ended in another state."}, "notes": ["A learned potential took the relaxation's first steps, and DFT finished it. No distortion of lower symmetry was looked for, except any that an order of spins or orbitals brings, so the crystal may be unstable against one.", "The hull is built from a list of measured and predicted phases of these elements, in the same method. Most of those were relaxed by a learned potential and then loosely by DFT, which in a few left the potential's cell as it was.", "In our tests the cohesive energies of 22 transition metals missed by 0.4 eV per atom on average, and a compound carries its elements' errors in proportion.", "The states at the Fermi level are averaged over about 0.1 eV.", "A label such as Mn1 counts that element's sites, in the structure's order.", "The formation energy is relative to antiferromagnetic δ-Mn (lower in r²SCAN than its usual form), ferromagnetic fcc Ni and fcc Cu.", "Our list of phases has no other structure of this formula, so none was compared.", "r²SCAN can give a metal moments that are too large, or that the real one lacks, and can choose the wrong order."], "values": {"formation_energy_eV_per_atom": -0.135, "energy_above_hull_meV_per_atom": 17, "cohesive_energy_eV_per_atom": 4.47, "band_gap_eV": 0.0, "states_at_fermi_level_per_eV_per_atom": 0.63, "unenhanced_sommerfeld_coefficient_mJ_per_K2_per_mol_of_atoms": 1.49, "density_g_per_cm3": 8.77, "volume_Å3_per_atom": 11.04, "magnetic_order": "ferromagnetic", "kind_of_order_is_decided_in_this_method": true, "net_moment_μB_per_formula_unit": 18.58, "dimensions_of_bonding": 3, "is_polar": false, "nearest_neighbours_Å": {"Ni–Cu": 2.48, "Ni–Ni": 2.48, "Mn–Ni": 2.5}, "neighbours": {"Mn1 and Mn2": "12 Ni at 2.50 to 2.51 Å [cuboctahedron]", "Ni1, Ni3 and Ni4": "4 Mn at 2.50 to 2.51 Å and 8 Ni at 2.50 to 2.51 Å [cuboctahedron]", "Ni2": "8 Ni at 2.48 Å and 4 Cu at 2.50 Å [cuboctahedron]", "Ni5": "8 Ni (2 at 2.48 and 6 at 2.50 Å), 2 Cu at 2.48 Å and 2 Mn at 2.51 Å [cuboctahedron]", "Cu": "12 Ni (8 at 2.48 and 4 at 2.50 Å) [cuboctahedron]"}, "shortest_distances_of_other_pairs_Å": {"Mn–Cu": 3.52, "Mn–Mn": 3.53, "Cu–Cu": 3.53}, "lowest_mixture_of_other_formulas": [{"formula": "MnNi3", "space_group": "Pm-3m", "share_of_atoms": 0.75, "formation_energy_eV_per_atom": -0.203, "structure_is_from": "the Materials Project"}, {"formula": "Ni", "share_of_atoms": 0.188}, {"formula": "Cu", "share_of_atoms": 0.062}], "energy_above_that_mixture_meV_per_atom": 17}, "structure": {"cell": {"a": 3.533, "c": 14.152}, "sites": [["Mn", "1a", 0, 0, 0], ["Mn", "2g", 0, 0, 0.2515], ["Ni", "1c", 0.5, 0.5, 0], ["Ni", "1d", 0.5, 0.5, 0.5], ["Ni", "2h", 0.5, 0.5, 0.2521], ["Ni", "4i", 0, 0.5, 0.1259], ["Ni", "4i", 0, 0.5, 0.3775], ["Cu", "1b", 0, 0, 0.5]], "relaxed_in": "r²SCAN", "before_relaxation": {"source": "a calculated one from the Alexandria database", "space_group": "P4/mmm", "cell": {"a": 3.551, "c": 14.3}, "sites": [["Mn", "1a", 0, 0, 0], ["Mn", "2g", 0, 0, 0.2509], ["Ni", "1c", 0.5, 0.5, 0], ["Ni", "1d", 0.5, 0.5, 0.5], ["Ni", "2h", 0.5, 0.5, 0.2507], ["Ni", "4i", 0, 0.5, 0.1253], ["Ni", "4i", 0, 0.5, 0.3756], ["Cu", "1b", 0, 0, 0.5]]}}, "notes_on_the_results": {"notes": ["The relaxed crystal is itself among the listed phases, one from Alexandria."]}, "run_times": {"relaxation_and_ground_state": ["The learned potential PET-OMat, first guess at the structure, which DFT may not use (16 atoms): 11 s on 4 vCPUs (AMD EPYC).", "r²SCAN single point, 4 runs (16 atoms, spin-polarised): from 19 s (50 k-points) to 66 s (256 k-points, light settings) on 4 vCPUs, summing to 3.1 min.", "r²SCAN single point, 11 runs (spin-polarised): from 21 s (32 atoms, 128 k-points, light settings) to 1.7 min (64 atoms, 64 k-points, light settings) on 16 vCPUs (AMD EPYC), summing to 11 min.", "r²SCAN relaxation (16 atoms, 256 k-points, spin-polarised, 5 steps): 30 s on 16 vCPUs (AMD EPYC).", "r²SCAN single point, 3 runs (32 atoms, 128 k-points, spin-polarised, light settings): 62 to 94 s each on 16 vCPUs (AMD EPYC), summing to 3.8 min.", "r²SCAN single point with band energies (16 atoms, 1,176 k-points, bands at 141 k-points, spin-polarised): 92 s on 16 vCPUs (Intel Xeon).", "Together these used 4.7 vCPU-hours."]}}